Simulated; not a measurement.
{"formula": "Yb2CdS4", "space_group": "Fd-3m", "property": "a calculation that gave no result", "of": "relaxed structure and ground state", "method": {"name": "SCAN", "program": "VASP 6.6.1", "in_general": "The crystal is relaxed with density functional theory in VASP, a plane-wave PAW code, using SCAN, a meta-GGA functional, with spin. DFT starts from a learned potential's guess (PET-MAD or PET-OMat) where that lies near the starting structure, and from the starting structure too where the guess goes far. A few collinear magnetic orders are tried wherever a moment survives, and the relaxation keeps the starting symmetry unless such an order lowers it. All this is at 0 K, for perfectly ordered crystals, without zero-point energy, spin–orbit coupling, a Hubbard U or long-range dispersion forces. VASP gives the energies, forces and stresses, and our own optimiser moves the atoms and the cell, with the stress corrected for the finite cutoff."}, "notes": ["Its times may leave out other runs that it had begun."], "structure": {"relaxed_in": null, "starting_structure": "a calculated one from the Materials Project", "before_relaxation": {"space_group": "Fd-3m", "origin_choice": 2, "cell": {"a": 11.348}, "sites": [["Yb", "16c", 0, 0, 0], ["Cd", "8b", 0.375, 0.375, 0.375], ["S", "32e", 0.2451, 0.2451, 0.2451]]}}, "notes_on_the_results": {"notes": ["It was stopped before it finished."]}, "run_times": {"this_calculation": ["VASP, SCAN single point, 13 runs (14 atoms, light settings): from 7.2 min (4×4×4 k-mesh) to 5.6 h (3×3×3 k-mesh, spin-polarised) on 4 vCPUs (AMD EPYC), summing to 26 h.", "VASP, SCAN single point, 5 runs (spin-polarised): from 14 min (14 atoms, 5×5×5 k-mesh) to 4.0 h (28 atoms, 32 k-points, light settings) on 16 vCPUs (AMD EPYC), summing to 13 h.", "The learned potential PET-OMat, finite-difference Hessian to precondition DFT's relaxation, 5 runs: from 7 s to 13 s (both of those: 14 atoms) on 4 vCPUs (AMD EPYC), summing to 49 s.", "VASP, SCAN relaxation, 3 runs (14 atoms, spin-polarised): from 86 min (4×4×4 k-mesh, 7 steps) to 4.0 h (75 k-points, 4 steps) on 16 vCPUs (AMD EPYC), summing to 7.2 h.", "VASP, SCAN relaxation, unfinished, 2 runs (spin-polarised): 6.0 h (28 atoms, 36 k-points) and 6.0 h (14 atoms, 75 k-points) on 16 vCPUs (AMD EPYC).", "VASP, SCAN single point, unfinished (28 atoms, 72 k-points, spin-polarised): 6.0 h on 16 vCPUs (AMD EPYC).", "Together these used 720 vCPU-hours."]}}